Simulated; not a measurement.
{"formula": "BaFeN2", "space_group": "Cmce", "property": "electronic permittivity and Born charges", "method": {"name": "HSE06 perturbation theory, with the ions held, on the structure from r²SCAN, in its magnetic order and averaged over that order's domains", "program": "dft", "known_error": "In our tests of HSE06 on 15 magnetic insulators, beside four in which it gave no value or didn't finish, the electronic permittivity was typically 6% from the measured one, and no crystal's mean error was much over 10%, except in two compounds of Eu, whose values were 20 and 51% too high."}, "notes": ["The indices and the reflectance, at normal incidence, hold well below the gap and above the vibrations, and the polarisability is by Clausius and Mossotti's relation. A single permittivity is a mean over directions, and the single index and the reflectance follow from the mean electronic permittivity. The principal indices are listed lowest first, and the birefringence is their spread.", "Tensors have x along a and y in the plane of a and b, and a Born tensor is that of the atom at its site's listed position, with a row for each direction of the field. An element's sites are numbered in the structure's order.", "The structure's stability wasn't tested in HSE06.", "The remaining notes are on the crystal's structure and ground state.", "r²SCAN can choose the wrong magnetic order, or give one to a crystal that really has none."], "caution": "Some of these results are doubtful; see the notes after them.", "structure": {"cell": {"a": 5.784, "b": 11.34, "c": 7.709}, "sites": [["Ba", "8f", 0, 0.1609, 0.0619], ["Fe", "8f", 0, 0.0508, 0.6353], ["N", "8e", 0.25, 0.4002, 0.25], ["N", "8f", 0, 0.1092, 0.4111]], "relaxed_in": "r²SCAN", "starting_structure": "a calculated one, made by putting other elements into a structure from the Materials Project or the Crystallography Open Database and relaxing it with the learned potential PET-OMat"}, "values": {"electronic_permittivity": 9.32, "refractive_index": 3.05, "principal_refractive_indices": [2.437, 3.243, 3.393], "birefringence": 0.956, "reflectance_below_the_gap": 0.257, "electronic_polarisability_Å3_per_formula_unit": 11.1, "electronic_permittivity_tensor": [[10.5, 0, 0], [0, 5.94, 0], [0, 0, 11.5]], "born_charges_e": [{"site": "Ba", "mean": 2.88, "tensor": [[2.61, 0, 0], [0, 2.96, -0.07], [0, -0.08, 3.06]]}, {"site": "Fe", "mean": 2.5, "tensor": [[3.83, 0, 0], [0, 1.21, 0.18], [0, 1.0, 2.47]]}, {"site": "N1", "mean": -3.15, "tensor": [[-4.73, 0, -1.86], [0, -1.52, 0], [-2.27, 0, -3.21]]}, {"site": "N2", "mean": -2.23, "tensor": [[-1.72, 0, 0], [0, -2.65, 0.65], [0, 0.27, -2.31]]}]}, "ground_state": {"method": "r²SCAN", "program": "dft", "energy_above_hull_meV_per_atom": 0, "magnetic_order": "antiferromagnetic"}, "notes_on_the_results": {"notes": ["Where the gap without exact exchange is narrow or closed, as it is here, HSE06's electronic permittivity can be far off.", "The remaining notes are on the crystal's structure and ground state.", "Learned potentials relaxed some other structures of this formula and put them higher, and DFT didn't calculate them, so one may still be lower.", "In its magnetic order, a distortion shifts atoms by up to 0.06 Å, which is averaged out in the structure that is given.", "Without a U, the gap in r²SCAN of a compound with moments on an open d shell can be several times too narrow."]}, "run_times": {"this_property": ["HSE06 single point (16 atoms, 45 k-points, spin-polarised): 54 s on 16 vCPUs (Intel Xeon).", "HSE06 DFPT permittivity and Born charges with their ground state (16 atoms, 45 k-points, further k-points of its own for the field's response, spin-polarised): 23 min on 32 vCPUs (Intel Xeon).", "Together these used 12 vCPU-hours."]}}